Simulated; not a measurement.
{"formula": "Sr5Ti2N6", "space_group": "C2/c", "property": "point defect", "of": {"defect": "Ti on Sr's site", "site": ["Sr", "8f", 0.1559, 0.3812, 0.7213]}, "method": {"name": "r²SCAN supercell at one k-point, searched from several starting structures in PBEsol, relaxed in VASP, given its energies by single points in our DFT code, corrected for its size, and set against HSE06's band edges", "program": "VASP 6.6.1 for the supercells' structures, with our DFT code for their energies, our DFT code for the band edges and the permittivity, and pydefect 0.10.1 for the correction", "known_error": "This sort of defect wasn't checked systematically, but donors' levels deeper than 0.1 eV were 0.4 eV from measured ones on average, and anion vacancies' 0.6 eV; formation energies were 0.5 eV off for Schottky and Frenkel pairs, nearly all in halides, and a like calculation of neutral oxygen vacancies was 0.8 eV off. All those tests but the oxygen vacancies' had VASP's energies for the supercells, and not our DFT code's. The cells weren't relaxed again in our DFT code, which would usually change the energies only slightly."}, "notes": ["Each charge's spin was chosen at a k-point that splits degenerate levels, and in PBEsol unless another came close there, so a higher one may be the true one. Only the nearest neighbours are listed, so longer bonds may be left out. HSE06 often makes so wide a gap too narrow, by a few tenths of an eV or, in the widest, by over 2 eV, so levels may lie further from one edge or both than is given, and one just inside the true gap may be missed. The edges' error also passes into the formation energies of charged states, and of those with a shallow or localised carrier.", "The remaining notes are on the crystal's structure and ground state.", "The gap in r²SCAN is typically 20 to 30% too narrow, by our tests."], "caution": "Some of these results are doubtful; see the notes after them.", "structure": {"cell": {"a": 10.581, "b": 6.826, "c": 13.593, "beta": 101.83}, "sites": [["Sr", "4e", 0, 0.1426, 0.25], ["Sr", "8f", 0.0402, 0.2371, 0.0012], ["Sr", "8f", 0.1559, 0.3812, 0.7213], ["Ti", "8f", 0.224, 0.3905, 0.4285], ["N", "8f", 0.0555, 0.4847, 0.3761], ["N", "8f", 0.1479, 0.0261, 0.6444], ["N", "8f", 0.2121, 0.1044, 0.4266]], "relaxed_in": "r²SCAN", "starting_structure": "a calculated one from the Materials Project"}, "values": {"host_band_gap_eV": 2.59, "stable_charges": null, "transition_levels": [{"charges": "+2/+1", "above_valence_band_eV": null, "below_conduction_band_eV": null}, {"charges": "+1/0", "above_valence_band_eV": null, "below_conduction_band_eV": null}], "formation_energy_with_fermi_level_at_valence_band_top_eV": {"+2": -1.15, "+1": null, "0": 3.05}, "formation_energy_with_fermi_level_in_mid_gap_eV": null, "growth_for_these_energies": {"favours_the_defect": "most", "chemical_potentials_from_elements_at_0_K_eV": {"Ti": -3.04, "Sr": -0.23}, "in_equilibrium_with": ["the phases into which the crystal would decompose, in its place", "solid Sr₄TiN₄ from the Materials Project", "solid SrTiN₂ from the Materials Project", "solid Sr₂N from the Materials Project"]}, "opposite_growth": {"chemical_potentials_from_elements_at_0_K_eV": {"Ti": -3.77, "Sr": -0.6}, "in_equilibrium_with": ["the phases into which the crystal would decompose, in its place", "N₂ gas at 1000 K and 1 bar", "solid Sr₄TiN₄ from the Materials Project", "solid SrTiN₂ from the Materials Project"], "adds_to_formation_energy_eV": 0.37}, "unpaired_electrons": {"+2": 0, "+1": 1, "0": 2}}, "ground_state": {"method": "r²SCAN", "program": "our DFT code", "energy_above_hull_meV_per_atom": 35, "magnetic_order": "none"}, "notes_on_the_results": {"notes": ["Charges from +2 to 0 were calculated, in a supercell of 78 atoms whose images lie 10.6 Å apart. There, at one mean-value k-point, away from Γ, VASP relaxed 13 defect structures with PBEsol, and then, with r²SCAN, the best at each charge that the defect held. A relaxation stops, often at its first step in the second functional, once it is predicted to gain under 4 meV more in the first or 8 meV in the second, and that gain is counted. One that runs out of steps may have up to 50 meV left. The size correction (after Kumagai and Oba) uses a static permittivity of 15.0 to 19.2 by axis. Of three sites it is on the one that is lowest at a charge of +2, by 0.79 and 1.95 eV in PBEsol. Its other charges were started only there, and on another site its levels may differ.", "Aligned by the mean electrostatic potential, HSE06's valence-band top lies 0.44 eV below r²SCAN's, and its conduction-band bottom 0.11 eV above r²SCAN's, whose gap is 2.04 eV with the supercell's settings. Unless it is said below, a deep level stays put while those edges move, so its depth changes by that edge's shift.", "The formation energies and levels are from single points in our DFT code with r²SCAN, at the same k-point, on the structures that VASP relaxed: the perfect cell's and the defect's at charges of +2, +1 and 0, and also as the trapped electron distorts it. The elements' energies are our DFT code's too, as the chemical potentials are. The structures, the spins, the orbitals that decide which states count and the relaxation that follows a capture are VASP's. So are r²SCAN's own gap and band edges above.", "The charges' crossing (+2/0) lies 2.10 eV above the valence-band top.", "At a charge of +2, it has 4 N at 1.97 to 2.01 Å, where Sr had 5 N at 2.53 to 2.70 Å (of which 1 N is now 3.30 Å away), and lies 0.5 Å off the site, and 2 N atoms have moved 0.7 to 0.9 Å towards the defect's site. At a charge of 0, with two unpaired electrons and 73% of the atoms' spin on three Ti, it has 4 N at 1.94 to 2.07 Å, where Sr had 5 N at 2.53 to 2.70 Å (of which 1 N is now 3.32 Å away), and lies 0.5 Å off the site, and 2 N atoms have moved 0.8 Å towards the defect's site. At a charge of +1 the defect has the localised electron. 40% of its orbital is on one Ti, with 49% in all on two more Ti nearby. The first Ti's 4 bonds to N, of 1.87 to 2.00 Å, lengthen by between 0.02 and 0.06 Å.", "These energies put the crystal 20 meV per atom above its competing phases of other formulas, which is within the functional's error, so it is taken as level with them, which narrows the chemical potentials' range or fixes them.", "The following capture's numbers are only for information, and aren't settled, since the energy of one of its two charges isn't. At a charge of +1 the defect can capture a hole from the valence-band top, which frees 1.63 eV. The atoms then move, by 2.1 amu^½ Å in mass-weighted distance, and give 0.49 eV to phonons, so the emission peaks at 1.14 eV. Of that relaxation, 0.18 eV is the correction for the cell's size, mostly for the ions' polarisation beyond it. The motion and its forces are only those within the cell. By the forces that set off that motion, the phonons' mean energy is 66 meV, and so the Huang–Rhys factor is 7.4. That makes the band 0.43 eV wide at half its height in the cold, and 0.46 eV at 300 K. The two states' parabolas cross 0.66 eV up, which is the classical barrier to capture without light. Any error in HSE06's gap passes into these energies.", "Where Ti has a partly filled d or f shell, its levels are less sure, since r²SCAN misplaces such a shell. No run was made at a negative charge, since the search stops where PBEsol shows no level of the defect's own for more electrons, so such a state isn't ruled out.", "At a charge of +1 the electron settles deeply on Ti, whose empty d levels r²SCAN may put far too low, so that charge's energy and levels aren't settled. That charge may be the lowest in mid-gap, so the energy there isn't settled.", "These numbers aren't settled, and are only for information. The charges that came out stable are +2, +1 and 0. With the Fermi level at the valence-band top, the formation energy came out at 0.48 eV at a charge of +1. A localised carrier's energy is from an orbital of the distorted cell without it, and moves with its band edge from r²SCAN to HSE06. Counted from the valence-band top, the runs put the level (+2/+1) at 1.63 eV and the level (+1/0) at 2.56 eV. In mid-gap the formation energy came out at 1.44 eV.", "N₂ is taken as no richer than at 1000 K and 1 bar, and all else is at 0 K. With the Fermi level less than 0.57 eV above the valence-band top its energy is below zero, so it would form until it had pushed the Fermi level back.", "The remaining notes are on the crystal's structure and ground state.", "The crystal lies 35 meV per atom above another structure of this formula, one built by analogy with a form of Ba₅Ti₂N₆, in space group P-1."]}, "run_times": {"this_property": ["Our DFT code, r²SCAN single point (26 atoms, 24 k-points): 22 s on 4 vCPUs (Intel Xeon).", "Our DFT code, HSE06 single point with band energies (26 atoms, 30 k-points, bands at 1 k-point): 3.3 min on 32 vCPUs (Intel Xeon).", "Our DFT code, r²SCAN single point with band energies (26 atoms, 42 k-points, bands at 4 k-points): 16 s on 16 vCPUs (Intel Xeon).", "Our DFT code, r²SCAN DFPT Γ-point phonons, permittivity and Born charges with their ground state (26 atoms, 32 k-points, further k-points of its own for the field's response): 3.8 min on 16 vCPUs (Intel Xeon).", "pydefect, finite-size charge corrections, 16 runs: 2 to 6 s each on 4 vCPUs, summing to 50 s.", "Our DFT code, r²SCAN single point, 5 runs (78 atoms, 1 k-point): from 32 s to 5.2 min (spin-polarised) on 4 vCPUs (Intel Xeon), summing to 13 min.", "Our DFT code, r²SCAN single point with band energies (26 atoms, 42 k-points, bands at 13 k-points): 56 s on 4 vCPUs (Intel Xeon).", "Its runs, timed or not, include those on the perfect crystal, and any on an element, but not those behind its hull of competing phases."]}}